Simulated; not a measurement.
{"formula": "Ba3Ru2IrO9", "space_group": "R-3m", "property": "magnetic ground state among collinear orders", "method": {"name": "r²SCAN", "program": "dft", "known_error": "On oxides and halides that come out as metals without a U in our tests, it told rightly whether a magnet has a net moment or is an antiferromagnet in 25 of 44, and gave moments to 32 of 38 that have no magnetic order. Its competing phases and elements may have used one too. Put on one zero, their energies agreed within 0.13 meV per atom in nine of ten, but about one magnetic run in fifty ended in another state."}, "notes": ["The moments are spins alone, and a site's is that within a sphere whose radius is about 0.4 of its atom's shortest bond. That holds only a third to three quarters of a 4d or 5d ion's spin.", "A label such as O1 counts that element's sites, in the structure's order.", "The values with spin–orbit coupling rest on a further run, with no atom moved and the spins started along c. All the others leave it out.", "Without a U, r²SCAN can turn an insulating oxide or halide with moments into a metal.", "The magnetic orders were compared without spin–orbit coupling, which is strong on Ru, and can change which is lowest.", "r²SCAN can give a metal moments that are too large, or that the real one lacks, and can choose the wrong order."], "caution": "Some of these results are doubtful; see the notes after them.", "structure": {"cell": {"a": 5.766, "c": 21.775}, "sites": [["Ba", "3a", 0, 0, 0], ["Ba", "6c", 0, 0, 0.2185], ["Ru", "6c", 0, 0, 0.383], ["Ir", "3b", 0, 0, 0.5], ["O", "9e", 0.5, 0, 0], ["O", "18h", 0.1564, 0.8436, 0.5593]], "relaxed_in": "r²SCAN", "starting_structure": "a calculated one, made by putting other elements into a structure from the Materials Project or the Crystallography Open Database and relaxing it with the learned potential PET-OMat"}, "values": {"magnetic_order": "antiferromagnetic", "kind_of_order_is_decided_in_this_method": true, "net_moment_μB_per_formula_unit": 0.0, "site_moments_μB": {"Ru": [1.08, -1.08], "O1": [0.21, -0.21], "O2": [0.06, -0.06]}, "with_spin_orbit": {"sizes_of_spin_moments_μB": {"Ru": 1.06, "O": {"from": 0.06, "to": 0.21}}}, "without_it_on_the_same_k_points": {"sizes_of_spin_moments_μB": {"Ru": 1.08, "O": {"from": 0.06, "to": 0.21}}}, "list_of_orders": [{"order": "the ground state's order (spins opposed in none of the Ru–Ru pairs at 3.96 Å and all at 5.04 Å)", "energy_meV_per_magnetic_atom": -33}, {"order": "spins opposed in 2/3 of the Ru–Ru pairs at 3.96 Å and all at 5.04 Å", "energy_meV_per_magnetic_atom": -15.9}, {"order": "spins opposed in 1/3 of the Ru–Ru pairs at 3.96 Å and all at 5.04 Å", "energy_meV_per_magnetic_atom": -11.1}, {"order": "parallel spins (0.8 μB on Ru)", "energy_meV_per_magnetic_atom": 0}, {"order": "spins opposed in all of the Ru–Ru pairs at 3.96 Å and all at 5.04 Å (0.8 μB on Ru)", "energy_meV_per_magnetic_atom": 66}]}, "ground_state": {"method": "r²SCAN", "program": "dft", "energy_above_hull_meV_per_atom": 0}, "notes_on_the_results": {"notes": ["By their coarse meshes of k-points, the list's energies can be several meV off.", "Spins are parallel out to 3.97 Å, and opposed in all of the Ru–Ru pairs at 5.09 Å and in none at 5.77 Å. The spins form (001) layers 2.2 to 5.1 Å apart, two up and two down. The pairs that O bridges at over 140° are Ru–O–Ru at 3.97 Å (180°), all parallel.", "This is the lowest state found from 13 collinear starts. The list's distances and energies, per Ru, are from rougher runs with fewer k-points, on the structure relaxed from parallel spins. With the two compared states relaxed and with the full k-points, this state lies 39 meV per Ru below parallel spins. The list leaves out further states, from +34 up.", "The Ru ions lie on a symmetry axis and, by a rough count from the net moment, may have their d level partly filled, and no run started from a Jahn–Teller distortion that alternates from ion to ion. So r²SCAN could have missed a gap that needs such a distortion, or an order of the orbitals or charges."]}}